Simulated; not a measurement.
{"formula": "YAgW2O8", "space_group": "C2/m", "property": "infrared spectrum", "method": {"name": "r²SCAN, from the harmonic vibrations at Γ and the Born charges", "program": "dft", "known_error": "In our tests of r²SCAN on 200 measured infrared and Raman lines of 41 crystals, half of the frequencies were within 1.6% and nine in ten within 7%, soft ones worst, but no intensity was compared with a measurement."}, "notes": ["By symmetry, the optical modes are 19Ag + 17Bg, seen in Raman spectra alone; and 14Au + 19Bu, seen in infrared spectra alone.", "Only a few kinds of bond are examined in naming a mode's motion, so it may also stretch others.", "The lines are at their harmonic, transverse frequencies. Stability away from Γ wasn't calculated. Intensities are areas, averaged over directions and for a mole of the formula as it's written. A relative one has the largest as 100, and is null where symmetry forbids the line. Brackets give the direction of the field that is absorbed. Only the main shares of the kinetic energy are given.", "The values leave out spin–orbit coupling.", "The remaining notes are on the crystal's structure and ground state.", "r²SCAN puts Cu's and Ag's filled d levels too high, so such a compound's gap is typically 0.8 to 1.5 eV too narrow, and can close."], "caution": "The crystal's structure or ground state is in some doubt; see the notes after the results.", "structure": {"cell": {"a": 9.884, "b": 10.733, "c": 7.217, "beta": 127.24}, "sites": [["Ag", "4i", 0.1841, 0, 0.5166], ["Y", "4g", 0, 0.1941, 0], ["W", "4h", 0, 0.3334, 0.5], ["W", "4i", 0.2933, 0, 0.0301], ["O", "4i", 0.0596, 0, 0.8672], ["O", "4i", 0.4782, 0, 0.662], ["O", "8j", 0.0485, 0.2337, 0.3524], ["O", "8j", 0.1713, 0.3705, 0.0891], ["O", "8j", 0.2254, 0.3754, 0.7538]], "relaxed_in": "r²SCAN", "starting_structure": "a calculated one from the Materials Cloud three-dimensional crystals database, as copied in the data set Massive Atomic Diversity"}, "values": {"infrared_active_lines": 33, "strongest_line_cm-1": 575, "its_intensity_km_per_mol": 2000, "total_intensity_km_per_mol": 10748, "highest_polar_longitudinal_frequency_cm-1": 961, "lines": [{"frequency_cm-1": 30, "symmetry": "Bg", "relative_intensity": null, "raman_active": true, "kinetic_energy": "Ag 96%"}, {"frequency_cm-1": 38, "symmetry": "Au (∥ b)", "relative_intensity": 1, "raman_active": false, "kinetic_energy": "Ag 84%"}, {"frequency_cm-1": 62, "symmetry": "Ag", "relative_intensity": null, "raman_active": true, "kinetic_energy": "Ag 98%"}, {"frequency_cm-1": 67, "symmetry": "Bg", "relative_intensity": null, "raman_active": true, "kinetic_energy": "W 59%, Y 24%"}, {"frequency_cm-1": 72, "symmetry": "Bu (⊥ b)", "relative_intensity": 2, "raman_active": false, "kinetic_energy": "Ag 82%"}, {"frequency_cm-1": 84, "symmetry": "Ag", "relative_intensity": null, "raman_active": true, "kinetic_energy": "W 51%, Ag 33%"}, {"frequency_cm-1": 96, "symmetry": "Bg", "relative_intensity": null, "raman_active": true, "kinetic_energy": "W 79%, O 19%"}, {"frequency_cm-1": 105, "symmetry": "Ag", "relative_intensity": null, "raman_active": true, "kinetic_energy": "Ag 62%, W 17%, Y 16%"}, {"frequency_cm-1": 111, "symmetry": "Bu (⊥ b)", "relative_intensity": 0, "raman_active": false, "kinetic_energy": "W 49%, Ag 35%"}, {"frequency_cm-1": 114, "symmetry": "Bu (⊥ b)", "relative_intensity": 1, "raman_active": false, "kinetic_energy": "Ag 47%, W 44%"}, {"frequency_cm-1": 119, "symmetry": "Bg", "relative_intensity": null, "raman_active": true, "kinetic_energy": "W 44%, Y 31%, O 25%"}, {"frequency_cm-1": 127, "symmetry": "Au (∥ b)", "relative_intensity": 4, "raman_active": false, "kinetic_energy": "W 66%, Y 22%"}, {"frequency_cm-1": 129, "symmetry": "Ag", "relative_intensity": null, "raman_active": true, "kinetic_energy": "W 80%, O 17%"}, {"frequency_cm-1": 144, "symmetry": "Bg", "relative_intensity": null, "raman_active": true, "kinetic_energy": "O 65%, Y 34%"}, {"frequency_cm-1": 148, "symmetry": "Bu (⊥ b)", "relative_intensity": 6, "raman_active": false, "kinetic_energy": "Y 52%, W 30%, O 19%"}, {"frequency_cm-1": 156, "symmetry": "Bg", "relative_intensity": null, "raman_active": true, "kinetic_energy": "O 49%, Y 32%, W 18%"}, {"frequency_cm-1": 175, "symmetry": "Ag", "relative_intensity": null, "raman_active": true, "kinetic_energy": "Y 45%, W 31%, O 22%"}, {"frequency_cm-1": 175, "symmetry": "Bu (⊥ b)", "relative_intensity": 7, "raman_active": false, "kinetic_energy": "O 82%"}, {"frequency_cm-1": 176, "symmetry": "Au (∥ b)", "relative_intensity": 7, "raman_active": false, "kinetic_energy": "Y 49%, W 30%, O 20%"}, {"frequency_cm-1": 177, "symmetry": "Bg", "relative_intensity": null, "raman_active": true, "kinetic_energy": "O 85%"}, {"frequency_cm-1": 191, "symmetry": "Ag", "relative_intensity": null, "raman_active": true, "kinetic_energy": "W 59%, O 22%, Y 17%"}, {"frequency_cm-1": 195, "symmetry": "Bu (⊥ b)", "relative_intensity": 19, "raman_active": false, "kinetic_energy": "Y 65%, O 19%"}, {"frequency_cm-1": 198, "symmetry": "Au (∥ b)", "relative_intensity": 11, "raman_active": false, "kinetic_energy": "O 87%"}, {"frequency_cm-1": 219, "symmetry": "Bg", "relative_intensity": null, "raman_active": true, "kinetic_energy": "O 74%, Y 22%"}, {"frequency_cm-1": 229, "symmetry": "Au (∥ b)", "relative_intensity": 0, "raman_active": false, "kinetic_energy": "O 98%"}, {"frequency_cm-1": 233, "symmetry": "Bg", "relative_intensity": null, "raman_active": true, "kinetic_energy": "O 45%, Y 32%, W 23%"}, {"frequency_cm-1": 233, "symmetry": "Bu (⊥ b)", "relative_intensity": 1, "raman_active": false, "kinetic_energy": "O 43%, Y 32%, W 25%"}, {"frequency_cm-1": 246, "symmetry": "Ag", "relative_intensity": null, "raman_active": true, "kinetic_energy": "O 88%"}, {"frequency_cm-1": 255, "symmetry": "Bu (⊥ b)", "relative_intensity": 6, "raman_active": false, "kinetic_energy": "O 67%, W 27%"}, {"frequency_cm-1": 262, "symmetry": "Au (∥ b)", "relative_intensity": 0, "raman_active": false, "kinetic_energy": "O 98%"}, {"frequency_cm-1": 276, "symmetry": "Bg", "relative_intensity": null, "raman_active": true, "kinetic_energy": "O 64%, W 20%, Y 15%"}, {"frequency_cm-1": 282, "symmetry": "Bu (⊥ b)", "relative_intensity": 14, "raman_active": false, "kinetic_energy": "O 77%, W 19%"}, {"frequency_cm-1": 298, "symmetry": "Bg", "relative_intensity": null, "raman_active": true, "kinetic_energy": "O 93%"}, {"frequency_cm-1": 306, "symmetry": "Ag", "relative_intensity": null, "raman_active": true, "kinetic_energy": "O 93%"}, {"frequency_cm-1": 318, "symmetry": "Ag", "relative_intensity": null, "raman_active": true, "kinetic_energy": "O 92%"}, {"frequency_cm-1": 320, "symmetry": "Bu (⊥ b)", "relative_intensity": 6, "raman_active": false, "kinetic_energy": "O 94%"}, {"frequency_cm-1": 329, "symmetry": "Au (∥ b)", "relative_intensity": 20, "raman_active": false, "kinetic_energy": "O 92%"}, {"frequency_cm-1": 351, "symmetry": "Ag", "relative_intensity": null, "raman_active": true, "kinetic_energy": "O 88%"}, {"frequency_cm-1": 354, "symmetry": "Bu (⊥ b)", "relative_intensity": 5, "raman_active": false, "kinetic_energy": "O 96%"}, {"frequency_cm-1": 358, "symmetry": "Au (∥ b)", "relative_intensity": 3, "raman_active": false, "kinetic_energy": "O 92%"}, {"frequency_cm-1": 365, "symmetry": "Bu (⊥ b)", "relative_intensity": 31, "raman_active": false, "kinetic_energy": "O 80%, W 17%"}, {"frequency_cm-1": 368, "symmetry": "Bg", "relative_intensity": null, "raman_active": true, "kinetic_energy": "O 95%"}, {"frequency_cm-1": 370, "symmetry": "Au (∥ b)", "relative_intensity": 18, "raman_active": false, "kinetic_energy": "O 93%"}, {"frequency_cm-1": 389, "symmetry": "Bu (⊥ b)", "relative_intensity": 24, "raman_active": false, "kinetic_energy": "O 96%"}, {"frequency_cm-1": 396, "symmetry": "Bg", "relative_intensity": null, "raman_active": true, "kinetic_energy": "O 95%"}, {"frequency_cm-1": 397, "symmetry": "Ag", "relative_intensity": null, "raman_active": true, "kinetic_energy": "O 99%"}, {"frequency_cm-1": 398, "symmetry": "Au (∥ b)", "relative_intensity": 19, "raman_active": false, "kinetic_energy": "O 98%"}, {"frequency_cm-1": 413, "symmetry": "Ag", "relative_intensity": null, "raman_active": true, "kinetic_energy": "O 95%"}, {"frequency_cm-1": 438, "symmetry": "Ag", "relative_intensity": null, "raman_active": true, "kinetic_energy": "O 95%"}, {"frequency_cm-1": 462, "symmetry": "Bu (⊥ b)", "relative_intensity": 21, "raman_active": false, "kinetic_energy": "O 95%"}, {"frequency_cm-1": 483, "symmetry": "Au (∥ b)", "relative_intensity": 3, "raman_active": false, "kinetic_energy": "O 100%"}, {"frequency_cm-1": 485, "symmetry": "Bg", "relative_intensity": null, "raman_active": true, "kinetic_energy": "O 99%"}, {"frequency_cm-1": 526, "symmetry": "Ag", "relative_intensity": null, "raman_active": true, "kinetic_energy": "O 99%"}, {"frequency_cm-1": 575, "symmetry": "Bu (⊥ b)", "relative_intensity": 100, "raman_active": false, "kinetic_energy": "O 92%", "motion": "stretches W–O"}, {"frequency_cm-1": 590, "symmetry": "Ag", "relative_intensity": null, "raman_active": true, "kinetic_energy": "O 96%", "motion": "stretches W–O"}, {"frequency_cm-1": 625, "symmetry": "Bg", "relative_intensity": null, "raman_active": true, "kinetic_energy": "O 95%", "motion": "stretches W–O"}, {"frequency_cm-1": 661, "symmetry": "Bu (⊥ b)", "relative_intensity": 39, "raman_active": false, "kinetic_energy": "O 97%", "motion": "stretches W–O"}, {"frequency_cm-1": 706, "symmetry": "Bu (⊥ b)", "relative_intensity": 10, "raman_active": false, "kinetic_energy": "O 95%", "motion": "stretches W–O"}, {"frequency_cm-1": 717, "symmetry": "Ag", "relative_intensity": null, "raman_active": true, "kinetic_energy": "O 93%", "motion": "stretches W–O"}, {"frequency_cm-1": 740, "symmetry": "Ag", "relative_intensity": null, "raman_active": true, "kinetic_energy": "O 95%", "motion": "stretches W–O"}, {"frequency_cm-1": 755, "symmetry": "Au (∥ b)", "relative_intensity": 3, "raman_active": false, "kinetic_energy": "O 96%", "motion": "stretches W–O"}, {"frequency_cm-1": 813, "symmetry": "Bg", "relative_intensity": null, "raman_active": true, "kinetic_energy": "O 90%", "motion": "stretches W–O"}, {"frequency_cm-1": 823, "symmetry": "Bu (⊥ b)", "relative_intensity": 76, "raman_active": false, "kinetic_energy": "O 90%", "motion": "stretches W–O"}, {"frequency_cm-1": 825, "symmetry": "Bg", "relative_intensity": null, "raman_active": true, "kinetic_energy": "O 91%", "motion": "stretches W–O"}, {"frequency_cm-1": 840, "symmetry": "Au (∥ b)", "relative_intensity": 42, "raman_active": false, "kinetic_energy": "O 92%", "motion": "stretches W–O"}, {"frequency_cm-1": 897, "symmetry": "Ag", "relative_intensity": null, "raman_active": true, "kinetic_energy": "O 98%", "motion": "stretches W–O"}, {"frequency_cm-1": 899, "symmetry": "Bu (⊥ b)", "relative_intensity": 11, "raman_active": false, "kinetic_energy": "O 97%", "motion": "stretches W–O"}, {"frequency_cm-1": 920, "symmetry": "Au (∥ b)", "relative_intensity": 26, "raman_active": false, "kinetic_energy": "O 98%", "motion": "stretches W–O"}, {"frequency_cm-1": 938, "symmetry": "Ag", "relative_intensity": null, "raman_active": true, "kinetic_energy": "O 97%", "motion": "stretches W–O"}]}, "ground_state": {"method": "r²SCAN", "program": "dft", "energy_above_hull_meV_per_atom": 0, "magnetic_order": "none"}, "notes_on_the_results": {"notes": ["The Born charges, as means over directions and each element's atoms, are 1.43 for Ag, 4.80 for Y, 5.52 for W and −2.16 for O. A line's dipole needn't follow from the mean Born charges, since their principal values run from −3.97 to −0.83 for O.", "The remaining notes are on the crystal's structure and ground state.", "Learned potentials relaxed some other structures of this formula and put them higher, and DFT didn't calculate them, so one may still be lower."]}, "run_times": {"this_property": ["r²SCAN DFPT Γ-point phonons, permittivity and Born charges with their ground state (24 atoms, 36 k-points, further k-points of its own for the field's response): 66 s on 16 vCPUs (AMD EPYC)."]}}